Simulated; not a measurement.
{"formula": "SrSc2S4", "space_group": "Cmcm", "property": "relaxed structure and formation energy", "method": {"name": "r²SCAN", "program": "dft", "known_error": "On compounds other than oxides and halides in our tests, it missed measured formation enthalpies by 0.06 eV per atom and volumes by 1.6% on average. Its competing phases and elements may have used one too. Put on one zero, their energies agreed within 0.13 meV per atom in nine of ten, but about one magnetic run in fifty ended in another state."}, "notes": ["A learned potential took the relaxation's first steps, and DFT finished it. No distortion of lower symmetry was looked for, except any that an order of spins or orbitals brings, so the crystal may be unstable against one.", "The hull is built from a list of measured and predicted phases of these elements, in the same method. Most of those were relaxed by a learned potential and then loosely by DFT, which in a few left the potential's cell as it was.", "In our tests the cohesive energies of 22 transition metals missed by 0.4 eV per atom on average, and a compound carries its elements' errors in proportion.", "A label such as S1 counts that element's sites, in the structure's order.", "The formation energy is relative to fcc Sr (ferromagnetic in r²SCAN, unlike the real metal; the moments lower that metal by about 8 meV per Sr atom), hcp Sc (ferromagnetic in r²SCAN, unlike the real metal; the moments lower that metal by about 40 meV per Sc atom) and orthorhombic S₈.", "The gap in r²SCAN is typically 20 to 30% too narrow, by our tests."], "structure": {"cell": {"a": 3.808, "b": 12.4, "c": 12.893}, "sites": [["Sr", "4c", 0, 0.1107, 0.25], ["Sc", "8f", 0, 0.3651, 0.0673], ["S", "4a", 0, 0, 0], ["S", "4c", 0, 0.4343, 0.25], ["S", "8f", 0, 0.2678, 0.61]], "relaxed_in": "r²SCAN", "before_relaxation": {"source": "a calculated one from the Alexandria database", "space_group": "Cmcm", "cell": {"a": 3.818, "b": 12.422, "c": 12.932}, "sites": [["Sr", "4c", 0, 0.1101, 0.25], ["Sc", "8f", 0, 0.3651, 0.0671], ["S", "4a", 0, 0, 0], ["S", "4c", 0, 0.4337, 0.25], ["S", "8f", 0, 0.2676, 0.6102]]}}, "values": {"formation_energy_eV_per_atom": -2.285, "energy_above_hull_meV_per_atom": 27, "cohesive_energy_eV_per_atom": 5.38, "band_gap_eV": 1.23, "gap_is_direct": false, "least_direct_gap_eV": 1.62, "density_g_per_cm3": 3.34, "volume_Å3_per_atom": 21.74, "magnetic_order": "none", "dimensions_of_bonding": 3, "is_polar": false, "nearest_neighbours_Å": {"Sc–S": 2.51, "Sr–S": 2.9}, "neighbours": {"Sr": "8 S (2 at 2.90, 4 at 3.03 and 2 at 3.50 Å) [1 more S at 4.01 Å]", "Sc": "6 S (1 at 2.51, 3 at 2.58 and 2 at 2.68 Å) [ScS₆ octahedron, angles 84 to 95°]", "S1": "4 Sc at 2.68 Å and 2 Sr at 3.50 Å", "S2": "2 Sc at 2.51 Å (140° apart) and 2 Sr at 2.90 Å", "S3": "3 Sc at 2.58 Å and 2 Sr at 3.03 Å"}, "shortest_distances_of_other_pairs_Å": {"Sc–Sc": 3.77, "Sr–Sr": 3.81, "Sr–Sc": 3.94}, "lowest_mixture_of_other_formulas": [{"formula": "Sc2S3", "space_group": "Fddd", "share_of_atoms": 0.714, "formation_energy_eV_per_atom": -2.197, "structure_is_from": "the Materials Project"}, {"formula": "SrS", "space_group": "Fm-3m", "share_of_atoms": 0.286, "formation_energy_eV_per_atom": -2.464, "structure_is_from": "the Materials Project"}], "energy_above_that_mixture_meV_per_atom": -12}, "measured": ["Measured on SrSc2S4 (Pnma): volume 21.44 Å³/atom (diffraction)."], "notes_on_the_results": {"notes": ["Through its 8 S, Sr shares faces with 2 Sr, edges with 10 Sc, and corners with 2 Sr and 4 Sc. Through its 6 S, Sc shares edges with 5 Sr and 5 Sc, and corners with 2 Sr and 3 Sc (Sc–S–Sc 140 to 180°).", "The crystal lies 27 meV per atom above another structure of this formula, a measured one (COD 2106989) in space group Pnma. That structure has a formation energy of −2.312 eV per atom and 21.7 Å³ per atom, and is listed with 28 atoms in its primitive cell. On its own mesh of k-points, that structure's gap is 1.7 eV in r²SCAN.", "No moments survive from a start with parallel spins.", "The band gap is indirect, from Γ to the zone-boundary point k = (0, 1, 0). The least direct gap lies at a point near k = (0, 0.83, 0.17). Here k is in the reciprocal axes of the conventional cell."]}, "run_times": {"relaxation_and_ground_state": ["The learned potential PET-MAD, first guess at the structure, which DFT may not use (14 atoms): 17 s on 4 vCPUs (Intel Xeon).", "r²SCAN single point, 2 runs (14 atoms): 17 s (40 k-points, spin-polarised) and 17 s (180 k-points) on 4 vCPUs (AMD EPYC).", "r²SCAN relaxation (14 atoms, 40 k-points, 5 steps): 15 s on 4 vCPUs (AMD EPYC).", "r²SCAN single point with band energies (14 atoms, 40 k-points, bands at 50 k-points): 7 s on 16 vCPUs (AMD EPYC).", "r²SCAN single point with band energies (14 atoms, 40 k-points, bands at 20 k-points): 12 s on 4 vCPUs (AMD EPYC).", "Together these used 7.1 vCPU-minutes."]}}